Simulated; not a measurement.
{"formula": "Ba2N2S", "space_group": "C2/c", "property": "band gap", "method": {"name": "HSE06, without phonons or spin–orbit coupling", "program": "dft", "known_error": "We have no test on such magnets, and in our tests on 44 magnetic insulators of 3d metals HSE06 missed the measured gap by 0.7 eV on average."}, "notes": ["Whether the gap is direct is judged in the zone of the magnetic cell, which is twice as large as the crystal's primitive cell and folds its bands.", "The remaining notes are on the crystal's structure and ground state.", "r²SCAN+rVV10 can choose the wrong magnetic order, or give one to a crystal that really has none."], "caution": "The crystal's structure or ground state is in some doubt; see the notes after the results.", "values": {"band_gap_eV": 1.28, "gap_type": "indirect", "least_direct_gap_eV": 1.49, "sizes_of_the_largest_moments_within_atomic_spheres_μB": {"N": 0.25}}, "structure": {"cell": {"a": 14.892, "b": 4.409, "c": 7.55, "beta": 102.65}, "sites": [["Ba", "8f", 0.129, 0.2136, 0.137], ["N", "8f", 0.2275, 0.3522, 0.5248], ["S", "4e", 0, 0.7184, 0.25]], "relaxed_in": "r²SCAN+rVV10", "starting_structure": "a calculated one from the Alexandria database"}, "ground_state": {"method": "r²SCAN+rVV10", "program": "dft", "energy_above_hull_meV_per_atom": 32, "band_gap_eV": 0.52, "magnetic_order": "antiferromagnetic"}, "notes_on_the_results": {"notes": ["The remaining notes are on the crystal's structure and ground state.", "In its magnetic order, a distortion shifts atoms by up to 0.01 Å, which is averaged out in the structure that is given."]}, "run_times": {"this_property": ["HSE06 single point with band energies (20 atoms, 18 k-points, bands at 8 k-points, spin-polarised): 84 s on 16 vCPUs (AMD EPYC)."]}}